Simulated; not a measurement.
{"formula": "Cs3RbZn2Cl8", "space_group": "P-3m1", "property": "band gap", "method": {"name": "HSE06, without phonons or spin–orbit coupling, but for the values that name the coupling", "program": "dft"}, "values": {"band_gap_eV": 6.07, "gap_type": "direct", "valence_top_at": "Γ", "conduction_bottom_at": "Γ", "least_direct_gap_eV": 6.07, "band_gap_with_spin_orbit_eV": 6.03}, "structure": {"cell": {"a": 7.499, "c": 9.698}, "sites": [["Cs", "1a", 0, 0, 0], ["Cs", "2d", "1/3", "2/3", 0.3735], ["Rb", "1b", 0, 0, 0.5], ["Zn", "2d", "1/3", "2/3", 0.8086], ["Cl", "2d", "1/3", "2/3", 0.0352], ["Cl", "6i", 0.175, 0.825, 0.7082]], "relaxed_in": "r²SCAN+rVV10", "starting_structure": "a calculated one from the Alexandria database"}, "ground_state": {"method": "r²SCAN+rVV10", "program": "dft", "energy_above_hull_meV_per_atom": 55, "band_gap_eV": 5.25, "magnetic_order": "none"}, "notes_on_the_results": {"notes": ["The gap with spin–orbit coupling is HSE06's, less the 0.04 eV that the coupling takes from the gap in r²SCAN on this structure."], "on_the_method": {"known_error": "In our tests on 19 halides to which it gave over 6 eV, HSE06 was 2 eV narrower than the measured gap on average."}}, "run_times": {"this_property": ["HSE06 single point with band energies (14 atoms, 18 k-points, bands at 2 k-points): 25 s on 16 vCPUs (Intel Xeon).", "r²SCAN single point, 2 runs (14 atoms): 12 s (18 k-points) and 33 s (100 k-points) on 4 vCPUs (Intel Xeon).", "r²SCAN single point with band energies, 2 runs (14 atoms, 18 k-points): 19 s (bands at 24 k-points) and 20 s (bands at 3 k-points) on 4 vCPUs (Intel Xeon).", "r²SCAN+SOC single point with band energies (14 atoms, 18 k-points, with a search for the band edges over many further k-points): 16 s on 16 vCPUs (Intel Xeon).", "Together these used 17 vCPU-minutes.", "Of these, the runs added for a study of the band edges with spin–orbit coupling (methods run: r²SCAN, r²SCAN+SOC) used 9.9 vCPU-minutes.", "A calculation may also rest on runs that weren't added for it."]}}